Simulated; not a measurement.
{"formula": "Cu6Sn5", "space_group": "C2/c", "property": "the elastic constants, and the bulk, shear and Young's moduli", "method": {"name": "small strains, starting from the crystal as relaxed in r²SCAN+D4", "program": "our DFT code", "run_in": "r²SCAN+D4", "as_run": ["Our DFT code strained the relaxed crystal, in r²SCAN+D4."], "in_general": "The cell is strained slightly along each independent direction, its atoms are relaxed, and the elastic constants are read from the stresses, in the ground state's own method and magnetic order. The moduli are Hill's means for a dense polycrystal at 0 K. They say how a perfect crystal gives at first, and nothing of when it yields or breaks. Our DFT code, VASP or ABINIT gives the forces and stresses, and our own scripts fit the constants to them. Outside our DFT code they also relax the atoms, and they correct VASP's stress for its cutoff."}, "notes": ["Our DFT code strained the relaxed crystal, in r²SCAN+D4."], "values": {"bulk_modulus_in_GPa": 98, "shear_modulus_in_GPa": 45, "Young's_modulus_in_GPa": 116}, "structure": {"cell": {"a": 10.935, "b": 7.242, "c": 9.786, "beta": 98.59}, "sites": [["Cu", "4a", 0, 0, 0], ["Cu", "4e", 0, 0.1612, 0.25], ["Cu", "8f", 0.1014, 0.4746, 0.2034], ["Cu", "8f", 0.1938, 0.0045, 0.8913], ["Sn", "4e", 0, 0.8006, 0.25], ["Sn", "8f", 0.1081, 0.3374, 0.4708], ["Sn", "8f", 0.2139, 0.1555, 0.1428]], "relaxed_in": "r²SCAN+D4", "starting_structure": "a measured one from the Crystallography Open Database"}, "notes_on_the_results": {"notes": ["Elastic constants in GPa (atoms relaxed under strains of about 2%, x along a and y in the plane of a and b): C₁₁ = 168, C₁₂ = 66.7, C₁₃ = 62.8, C₂₂ = 164, C₂₃ = 70.3, C₃₃ = 153, C₄₄ = 39.1, C₅₅ = 47.1, C₆₆ = 43.8, C₁₅ = −8.6, C₂₅ = 6.5, C₃₅ = 2.0, C₄₆ = −0.7.", "A polycrystal, by Hill's mean: bulk modulus 98.2 GPa, shear modulus 44.6 GPa, Young's modulus 116 GPa, Poisson's ratio 0.30.", "A scan of these strained cells with the program dftd4 found no sharp step in D4."]}, "run_times": {"this_calculation": ["Our DFT code, r²SCAN+D4 relaxation in a fixed cell for the elastic constants, 9 runs (22 atoms, 384 k-points): from 2.6 min (4 steps) to 13 min (5 steps) on 16 vCPUs, summing to 59 min.", "dftd4, D4 dispersion coefficients under strain (22 atoms): 2 s on 4 vCPUs (AMD EPYC).", "Together these used 16 vCPU-hours."]}}